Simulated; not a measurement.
{"material": "amorphous Hf₆₃Al₁₉Zr₁₈ oxide", "family": "amorphous high-κ oxides", "design": {"base": "Hf", "second": "Zr", "second_percent": 18, "third": "Al", "third_percent": 19, "fourth": null, "fourth_percent": 0, "nitrogen": 0}, "nominal_atomic_percent": {"Al": 6.54, "Hf": 21.69, "O": 65.58, "Zr": 6.2}, "method": "One cell of this glass, which learned potentials quenched from the melt and DFT then relaxed. One cell's values scatter about the glass's. Springs kept the hot anions from pairing. So fast a quench leaves more disorder than a real glass has, and the composition may really crystallise or unmix. VASP then calculated the cells in r²SCAN+rVV10 at one k-point, without spin. A cell counts as relaxed if no force is over 0.15 eV/Å. A learned potential proposes how the ions follow a strain or a field, and directions in which it slides are pinned. That can leave one cell's modulus a fifth too high. The moduli are Voigt's averages, an upper bound. Neighbours are counted within 1.32 times the cation's usual distance to its three nearest anions, and their means are over the cations. The mean bond length averages each kind of bond's median. The formation energy is from the elements' crystals and molecules, whose runs had their own cutoff and k-meshes, with no correction. The electrons' responses are plain r²SCAN's. The spectrum is of independent electrons on a finer mesh, with the empty bands raised by HSE06's shift. Tauc's line is fitted where α is 30,000 to 200,000 per cm, and no gap is given where it ends well below the cells' lowest transitions. The index is at 633 nm, from ε∞ in a finite field, with that spectrum's dispersion.", "check_against_measurements": {"summary": "Against measurements on dense films and bulk glasses of oxides and oxynitrides, this method's mean error, and its root-mean-square error in a change, were: density 1% low and 5% (45 cases); Young's modulus 18% low and 21% (29 cases); index 1% high and 3% (34 cases); dielectric constant κ 3% low and 37% (76 cases); Tauc gap 13% low and 23% (31 cases, and 1 with no value). Over amorphous materials of all sorts, they were 1% high and 2% for 50 bond lengths, and 1% high and 13% for 53 coordination numbers. No formation energy or thermal conductivity was compared.", "properties": {"density": {"bar": "met", "least_change_taken_as_resolved": "12%"}, "Young's modulus": {"bar": "missed, with an error in a change of 21% (23% among films), against a bar of 11% and 64% for predicting no change", "least_change_taken_as_resolved": "26%"}, "refractive index": {"bar": "missed, with an error in a change of 4.1% among films, against a bar of 3.5% and 19% for predicting no change", "least_change_taken_as_resolved": "7%"}, "dielectric constant κ": {"bar": "missed, with an error in a change of 37% (45% among films), against a bar of 15% and 90% for predicting no change", "least_change_taken_as_resolved": "57%"}, "Tauc gap": {"bar": "missed, with an error in a change of 23%, against a bar of 9% and 39% for predicting no change", "least_change_taken_as_resolved": "26%"}, "mean bond length": {"bar": "missed, with an error in a change of 2.7% among films, against a bar of 2% and 22% for predicting no change", "least_change_taken_as_resolved": "4%"}, "mean coordination number": {"bar": "missed, with an error in a change of 13% (15% among films), against a bar of 10% and 69% for predicting no change", "least_change_taken_as_resolved": "17%"}}}, "atoms_in_the_cell": {"Al": 6, "Hf": 21, "O": 65, "Zr": 7}, "density_g_per_cm3": 7.852, "youngs_modulus_gpa": 153.144, "mean_coordination": 6.118, "mean_bond_length_angstrom": 2.074, "formation_energy_ev_per_atom": -3.637, "bulk_modulus_gpa": 133.804, "shear_modulus_gpa": 58.486, "failures": [], "structure_from_the_learned_potential": {"cubic_cell_side_angstrom": 10.592, "positions_angstrom": {"Al": [[10.202, 7.091, 4.158], [7.732, 8.799, 9.661], [6.242, 4.828, 6.554], [7.779, 2.948, 0.693], [7.3, 5.957, 0.9], [9.889, 7.236, 9.538]], "Hf": [[9.966, 1.19, 2.577], [6.033, 3.803, 3.276], [2.899, 1.08, 7.799], [8.162, 7.114, 6.467], [5.769, 1.754, 5.925], [2.033, 3.412, 2.733], [2.595, 0.686, 0.703], [2.413, 8.482, 9.523], [9.08, 4.06, 8.439], [4.966, 9.145, 6.798], [8.168, 9.84, 4.564], [5.354, 3.756, 9.168], [0.879, 6.114, 6.866], [3.059, 3.98, 6.08], [6.111, 0.496, 2.407], [0.35, 8.833, 1.456], [5.78, 0.264, 9.514], [10.283, 5.069, 1.284], [5.845, 7.413, 3.933], [5.27, 6.993, 9.319], [2.585, 7.588, 4.32]], "O": [[8.652, 7.837, 4.495], [9.592, 3.525, 6.526], [2.208, 9.253, 0.922], [9.668, 9.953, 6.039], [8.676, 7.937, 8.352], [1.729, 1.396, 3.029], [0.741, 7.76, 5.459], [4.027, 0.396, 2.218], [9.533, 1.954, 8.465], [5.4, 1.954, 3.909], [4.397, 7.916, 5.256], [6.92, 8.743, 6.043], [7.764, 5.356, 7.451], [6.304, 3.146, 7.348], [1.286, 7.719, 7.92], [2.948, 9.827, 6.979], [2.233, 9.56, 4.514], [1.75, 1.624, 9.388], [3.621, 3.029, 8.037], [9.344, 9.004, 0.031], [5.133, 2.01, 10.065], [7.66, 3.811, 4.424], [8.954, 1.654, 0.78], [2.476, 2.688, 0.872], [3.574, 10.387, 9.623], [6.54, 9.183, 3.326], [10.554, 3.983, 10.112], [3.794, 7.315, 0.04], [1.597, 3.805, 4.684], [5.092, 0.59, 7.553], [10.526, 3.325, 2.441], [8.192, 4.436, 1.504], [9.048, 6.336, 0.29], [9.935, 1.943, 4.505], [0.482, 0.37, 0.938], [7.842, 10.589, 9.237], [7.987, 0.762, 3.157], [0.912, 7.551, 2.943], [6.25, 10.187, 0.697], [6.255, 5.933, 2.508], [3.882, 7.878, 8.154], [5.224, 5.485, 7.92], [6.601, 6.227, 5.43], [6.082, 8.835, 8.659], [3.95, 7.084, 2.909], [9.84, 5.648, 3.196], [9.935, 9.789, 3.05], [3.556, 4.685, 10.052], [9.798, 5.919, 5.653], [6.428, 2.517, 1.734], [4.981, 10.476, 5.166], [0.703, 9.885, 8.836], [7.499, 3.544, 9.65], [2.595, 5.981, 5.648], [7.616, 0.947, 5.848], [0.814, 7.405, 10.488], [6.871, 7.492, 10.581], [5.034, 4.08, 5.362], [10.136, 5.833, 8.404], [1.053, 0.981, 6.755], [5.769, 5.268, 0.087], [3.397, 1.913, 5.781], [1.794, 5.15, 1.562], [1.654, 4.397, 7.587], [4.015, 4.152, 2.721]], "Zr": [[0.954, 9.457, 6.713], [3.911, 5.677, 1.316], [3.295, 0.558, 4.166], [9.805, 0.45, 9.803], [9.631, 1.447, 6.461], [1.949, 3.618, 9.599], [9.621, 4.01, 4.489]]}}, "structure_relaxed_by_dft": {"cubic_cell_side_angstrom": 10.573, "positions_angstrom": {"Al": [[10.172, 7.078, 4.142], [7.708, 8.81, 9.662], [6.231, 4.813, 6.546], [7.767, 2.945, 0.695], [7.291, 5.959, 0.911], [9.86, 7.236, 9.519]], "Hf": [[9.956, 1.196, 2.568], [6.015, 3.806, 3.274], [2.886, 1.067, 7.79], [8.146, 7.096, 6.459], [5.766, 1.753, 5.902], [2.025, 3.409, 2.737], [2.612, 0.68, 0.701], [2.415, 8.475, 9.486], [9.062, 4.048, 8.429], [4.96, 9.124, 6.781], [8.163, 9.827, 4.531], [5.337, 3.749, 9.166], [0.864, 6.092, 6.852], [3.056, 3.972, 6.094], [6.1, 0.497, 2.384], [0.355, 8.815, 1.451], [5.786, 0.28, 9.475], [10.27, 5.077, 1.282], [5.86, 7.411, 3.939], [5.267, 6.979, 9.304], [2.595, 7.551, 4.311]], "O": [[8.611, 7.812, 4.46], [9.58, 3.519, 6.519], [2.216, 9.235, 0.914], [9.648, 9.917, 6.028], [8.646, 7.935, 8.343], [1.722, 1.397, 3.035], [0.733, 7.724, 5.432], [4.021, 0.393, 2.215], [9.516, 1.96, 8.451], [5.381, 1.942, 3.895], [4.39, 7.898, 5.243], [6.891, 8.708, 6.011], [7.743, 5.343, 7.452], [6.284, 3.132, 7.338], [1.302, 7.702, 7.884], [2.947, 9.8, 6.972], [2.23, 9.523, 4.511], [1.724, 1.607, 9.379], [3.6, 3.014, 8.036], [9.328, 9.01, 0.033], [5.088, 2.002, 10.063], [7.639, 3.778, 4.435], [8.952, 1.663, 0.773], [2.455, 2.679, 0.878], [3.573, 10.368, 9.595], [6.52, 9.194, 3.314], [10.526, 3.99, 10.088], [3.782, 7.304, 0.034], [1.58, 3.802, 4.689], [5.08, 0.59, 7.53], [10.507, 3.321, 2.437], [8.191, 4.433, 1.492], [9.035, 6.354, 0.309], [9.917, 1.924, 4.5], [0.495, 0.366, 0.949], [7.844, 0.022, 9.204], [7.98, 0.771, 3.136], [0.91, 7.519, 2.923], [6.253, 10.157, 0.672], [6.288, 5.924, 2.532], [3.886, 7.854, 8.13], [5.202, 5.461, 7.906], [6.584, 6.205, 5.432], [6.067, 8.833, 8.651], [3.966, 7.074, 2.901], [9.818, 5.634, 3.193], [9.921, 9.766, 3.051], [3.548, 4.673, 10.031], [9.76, 5.907, 5.64], [6.416, 2.518, 1.73], [4.964, 10.458, 5.154], [0.731, 9.86, 8.823], [7.471, 3.531, 9.634], [2.597, 5.96, 5.639], [7.603, 0.928, 5.828], [0.811, 7.396, 10.455], [6.858, 7.483, 10.563], [5.029, 4.064, 5.35], [10.107, 5.838, 8.386], [1.047, 0.971, 6.738], [5.755, 5.267, 0.099], [3.389, 1.918, 5.779], [1.796, 5.147, 1.559], [1.639, 4.384, 7.58], [4.002, 4.147, 2.722]], "Zr": [[0.958, 9.425, 6.673], [3.872, 5.676, 1.308], [3.284, 0.56, 4.172], [9.82, 0.464, 9.789], [9.605, 1.435, 6.45], [1.938, 3.601, 9.585], [9.609, 3.997, 4.484]]}}, "run_times": ["melt and quench on the learned potential PET-MAD-S 1.6 (with VASP's single points, to correct its pressure), 6 runs (96 to 101 atoms): 7,478 to 9,270 s each on 4 vCPUs (AMD EPYC).", "r²SCAN+rVV10 relaxation in VASP, 6 runs (96 to 101 atoms): 342 to 1,353 s each on 16 vCPUs (AMD EPYC).", "r²SCAN response to a field in VASP, 4 runs (96 to 101 atoms): 1,187 to 2,734 s each on 16 vCPUs (AMD EPYC, Intel Xeon).", "r²SCAN+rVV10 force constants in VASP, 4 runs (96 to 101 atoms): 494 to 1,132 s each on 16 vCPUs (AMD EPYC).", "r²SCAN+rVV10 elastic constants in VASP, with no result: 1,095 s on 16 vCPUs (Intel Xeon).", "HSE06 levels in VASP, 4 runs (96 to 101 atoms): 276 to 328 s each on 16 vCPUs (AMD EPYC).", "r²SCAN optical spectrum in VASP, 4 runs (96 to 101 atoms): 586 to 698 s each on 16 vCPUs (AMD EPYC, Intel Xeon).", "r²SCAN+rVV10 elastic constants in VASP, 5 runs (96 to 101 atoms): 775 to 1,505 s each on 16 vCPUs (AMD EPYC, Intel Xeon)."]}